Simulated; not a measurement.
{"formula": "RbPbMnBr5", "space_group": "C2/c", "property": "orbital make-up of the electronic states", "method": {"name": "r²SCAN+U+rVV10 (U = 1.7 eV on Mn), with Löwdin's projections of the states", "program": "our DFT code", "known_error": "In our tests on eleven compounds of Cr to Ni, VASP's U, which acts on other orbitals than our DFT code's, gave the d states 1 to 9 points more of the valence edge, in one made the lowest empty state another band's, and moved the d states' centre up by up to 0.4 eV and the anion's p down by up to 0.6 in the five where those were compared, while another choice of orbitals often changes a share by 10 to 60% of itself."}, "notes": ["Our DFT code projects the states on free atoms' orbitals, made orthogonal by Löwdin's method, and our own script averages over energy, so counts and shares are approximate.", "A shell's centre is the mean energy of the middle 80% of its filled states, over all its element's atoms, and its marks are the means around their 10% and 90% points. Its count includes its share of the bonds, so a formally empty shell has one too.", "Energies are from the valence-band top, and states are counted down to −12 eV, or −17 for Rb 4p, Pb 6s, Pb 6p and Br 4p. A shell may have gaps between its marks, so its centre is a mean and needn't be a level. Weight in a distant band can pull a mark far out, and the centre too.", "The U lowers the filled states of the shell that it acts on and raises the empty ones, so these figures depend on its size.", "The shares of the highest filled and the lowest empty state are means over any states that are degenerate with them. Those within 0.3 eV can differ, since a flatter band nearby can outweigh that state.", "The rest of the states lies in shells that aren't named, such as most elements' outer s, or in no orbital, as between the atoms. Most metals' empty p shells aren't projected on, so their neighbours' counts and shares take in part of that weight.", "These states are calculated without spin–orbit coupling, which would split Br 4p, Pb 6p and Rb 4p.", "The remaining notes are on the crystal's structure and ground state.", "In our tests on five chlorides and bromides, the gap in r²SCAN with a U was up to 1.5 eV too narrow.", "With spin–orbit coupling a gap in r²SCAN+U+rVV10 is usually too narrow, so it needn't be nearer the real one than the gap without.", "r²SCAN+U+rVV10 can choose the wrong magnetic order, or give one to a crystal that really has none."], "values": {"filled_shells": {"Rb 4p": {"electrons_per_atom": 6.0, "centre_eV": -9.68, "lower_mark_eV": -9.7, "upper_mark_eV": -9.6}, "Pb 6s": {"electrons_per_atom": 2.0, "centre_eV": -6.45, "lower_mark_eV": -7.9, "upper_mark_eV": -0.6}, "Pb 6p": {"electrons_per_atom": 1.4, "centre_eV": null, "lower_mark_eV": null, "upper_mark_eV": -1.6}, "Mn 3d": {"electrons_per_atom": 5.2, "centre_eV": -3.28, "lower_mark_eV": -4.0, "upper_mark_eV": -1.1}, "Br 4p": {"electrons_per_atom": 5.6, "centre_eV": -1.78, "lower_mark_eV": -3.3, "upper_mark_eV": -0.7}}, "shares_within_0.3_eV_of_the_valence_band_top_percent": {"Br 4p": 79, "Pb 6s": 16, "Mn 3d": 3, "Pb 6p": 1, "the rest": 1}, "shares_within_0.3_eV_of_the_conduction_band_bottom_percent": {"Pb 6p": 49, "Mn 3d": 24, "Br 4p": 9, "the rest": 18}, "shares_of_the_highest_filled_state_percent": {"Br 4p": 79, "Pb 6s": 19, "Mn 3d": 1, "the rest": 1}, "shares_of_the_lowest_empty_state_percent": {"Pb 6p": 53, "Mn 3d": 17, "Br 4p": 8, "the rest": 22}}, "structure": {"cell": {"a": 9.514, "b": 13.003, "c": 10.328, "beta": 113.12}, "sites": [["Rb", "4e", 0, 0.3585, 0.25], ["Pb", "4a", 0, 0, 0], ["Mn", "4e", 0, 0.6847, 0.25], ["Br", "4e", 0, 0.1031, 0.25], ["Br", "8f", 0.1284, 0.2097, 0.625], ["Br", "8f", 0.1741, 0.4279, 0.9493]], "relaxed_in": "r²SCAN+U+rVV10 (U = 1.7 eV on Mn)", "starting_structure": "a calculated one from the Alexandria database"}, "ground_state": {"method": "r²SCAN+U+rVV10", "program": "our DFT code", "energy_above_hull_meV_per_atom": 74, "magnetic_order": "antiferromagnetic"}, "notes_on_the_results": {"notes": ["Part of Pb 6p lies far down, among the s bands, which pull its lower mark down to −14.0 eV, and can pull its centre too, which comes out at −3.92 eV, so neither is given as a value.", "The highest energy at which Rb 4p holds most of the states is −9.62 eV, and the next band begins 2.15 eV above that."]}, "run_times": {"this_property": ["Our DFT code, r²SCAN+U+rVV10 single point with density of states (16 atoms, 48 k-points, 384-point k-mesh for the density of states, spin-polarised): 1.8 min on 16 vCPUs (AMD EPYC)."]}}